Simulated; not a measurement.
{"formula": "Li4AlAsO6", "space_group": "C2", "property": "refractive index and optical absorption", "method": {"name": "r²SCAN by independent particles, moved to HSE06's gap, without excitons, local fields, phonons or spin–orbit coupling", "program": "dft", "known_error": "In our tests on 54 crystals with direct gaps over 1.2 eV, it missed the refractive index measured below the gap by 3% on average, while Abbe numbers were about a quarter too high, and absorption near the edge was often only half the measured."}, "notes": ["The onsets share the error of HSE06's gap. In our tests on 19 crystals other than halides to which it gave over 6 eV, HSE06 missed the measured gap, mostly an edge of absorption, by 0.65 eV on average, and was usually too narrow.", "Coordinates of k are in the reciprocal axes of the conventional cell.", "The remaining notes are on the crystal's structure and ground state.", "The gap in r²SCAN is typically 20 to 30% too narrow, by our tests."], "structure": {"cell": {"a": 4.892, "b": 8.455, "c": 5.007, "beta": 109.35}, "sites": [["Li", "2a", 0, 0, 0], ["Li", "2a", 0, 0.3208, 0], ["Li", "2a", 0, 0.6534, 0], ["Li", "2b", 0, 0.1592, 0.5], ["Al", "2b", 0, 0.8263, 0.5], ["As", "2b", 0, 0.4917, 0.5], ["O", "4c", 0.212, 0.6546, 0.7218], ["O", "4c", 0.2374, 0.481, 0.2822], ["O", "4c", 0.248, 0.3428, 0.7207]], "relaxed_in": "r²SCAN", "starting_structure": "a calculated one from the Open Quantum Materials Database"}, "values": {"refractive_index_at_long_wavelengths": 1.74, "electronic_permittivity": 3.04, "refractive_index_at_589_nm": 1.76, "refractive_index_at_589_nm_by_polarisation": {"perpendicular to the ab plane": 1.74, "along b": 1.77, "along a": 1.77}, "birefringence_at_long_wavelengths": 0.027, "birefringence_at_589_nm": 0.028, "abbe_number": 66, "onset_of_direct_absorption_at_1_per_μm_eV": 6.43, "onset_above_band_gap_eV": 0.26, "onset_of_direct_absorption_at_10_per_μm_eV": 6.72, "direct_absorption_at_589_nm_per_μm": 0, "efficiency_of_an_ideal_solar_cell_0.5_μm_thick_by_direct_absorption_percent": 0.0}, "ground_state": {"method": "r²SCAN", "program": "dft", "energy_above_hull_meV_per_atom": 60, "magnetic_order": "none"}, "notes_on_the_results": {"notes": ["Every transition is moved up by 1.20 eV, which makes the least direct gap 6.43 eV, as in HSE06. The band gap in HSE06 is 6.17 eV, and without phonons nothing is absorbed between the two.", "The transition across r²SCAN's least direct gap, at a point near k = (0.06, 0, −0.03), is allowed: its Kane energy 2|p|²/m is 1.14 eV, as a mean over polarisations. Another strong transition lies only 0.10 eV higher, and isn't counted.", "The polarisations' onsets lie close together: their spread, from where one reaches 1 per μm to where all do, is 0.06 eV.", "Up to 13 eV, the mean ε₂, smoothed by 0.1 eV, has peaks of 1.7 at 7.4 eV and 6.3 at 12.0 eV."]}, "run_times": {"this_property": ["HSE06 single point with band energies (12 atoms, 63 k-points, bands at 8 k-points): 23 s on 16 vCPUs (Intel Xeon).", "r²SCAN single point with independent-particle optics (12 atoms, 180 k-points, 60 bands, k·p interpolation between the k-points): 31 s on 4 vCPUs (Intel Xeon).", "r²SCAN single point with independent-particle optics (12 atoms, 180 k-points, 1 k-point for the optics, 19 empty bands): 28 s on 4 vCPUs (Intel Xeon).", "Together these used 10 vCPU-minutes."]}}